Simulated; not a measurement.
{"series": "Knocking atoms off Si(100)-(2×1), with one OH and one H on each dimer, and every OH on the same side of the row, then modified (OH replaced by F: 1 in the cell, or 0.8 per nm²), along the normal", "what_changes": "the kicked atoms", "about": "These values are gathered from the members' own records, and the series may have further members that aren't given here. A pair of members is compared in the methods that have both. The methods disagree on it if two put it in opposite orders, each by more than any stated margin, and it's otherwise too close to tell if one is within that margin. Signs are counted likewise. A percentage is null where the mean size is within the margin. Agreement between methods doesn't show that they're right.", "quantities": [{"quantity": "the least kick that takes it off, in eV", "methods_and_checks": ["Molecular dynamics in r²SCAN in VASP, on few k-points, with each threshold found to within 3%. Where surfaces are compared, each has one site, chosen for its few bonds to the host, and beside a foreign atom if any is. It needn't be the easiest site. A group's atoms all get the same velocity, and the threshold for a recoil of just one of them could be quite different. A sample was searched again in other functionals. Three thresholds in r²SCAN were checked against electron-beam damage. A threshold's largest part is the energy to free an atom, which was checked by 24 elements' cohesive energies, without zero-point or spin–orbit terms. In r²SCAN those are a mean of 0.36 eV (6%) off, and the differences between elements 0.51 eV (25%), of which 94% have the right sign. The three thresholds meet the marks that were set beforehand, but those differences miss theirs, of 20%, so a comparison between elemental solids is rough."], "members": [{"member": "F from atom 82, with 1 bond to Si", "r²SCAN": 6.62}, {"member": "SiF from atom 64, with 3 bonds to Si", "note": "After a weaker kick it comes back while moving fast sideways, and might then bounce off.", "r²SCAN": 8.47}]}, {"quantity": "the frozen removal energy, in eV", "methods_and_checks": ["In VASP, on few k-points. The energy to take the kicked atoms far away with every atom frozen, theirs and the slab's, as single points on the r²SCAN structure. The slab and the free atoms are each neutral, and each the lowest that a few starting spins led to. The other methods start from r²SCAN's electronic states, and only rVV10 has long-range dispersion. Nothing relaxes, so it's more than a desorption energy. It can't be measured."], "members": [{"member": "F from atom 82, with 1 bond to Si", "r²SCAN": 5.84, "r²SCAN+rVV10": 5.87, "PBEsol": 6.21, "RPBE": 5.62, "HSE06": 5.73}, {"member": "SiF from atom 64, with 3 bonds to Si", "r²SCAN": 6.39, "r²SCAN+rVV10": 6.57, "PBEsol": 6.37, "RPBE": 5.67, "HSE06": 6.46}], "agreement": {"margin": 0.1, "all methods": {"on_each_member's_sign": {"agree": 2, "disagree": 0}, "on_each_pair's_order": {"agree": 0, "disagree": 0, "too_close_to_tell": 1}}, "r²SCAN+rVV10 against r²SCAN": {"on_each_member's_sign": {"agree": 2, "disagree": 0}, "on_each_pair's_order": {"agree": 1, "disagree": 0}, "mean_difference": 0.105, "mean_absolute_difference_as_percent_of_the_mean_size": 1.7, "mean_absolute_difference_in_changes_between_members_as_percent_of_their_mean_size": 27.3}, "PBEsol against r²SCAN": {"on_each_member's_sign": {"agree": 2, "disagree": 0}, "on_each_pair's_order": {"agree": 1, "disagree": 0}, "mean_difference": 0.175, "mean_absolute_difference_as_percent_of_the_mean_size": 3.2, "mean_absolute_difference_in_changes_between_members_as_percent_of_their_mean_size": 70.9}, "RPBE against r²SCAN": {"on_each_member's_sign": {"agree": 2, "disagree": 0}, "on_each_pair's_order": {"agree": 0, "disagree": 0, "too_close_to_tell": 1}, "mean_difference": -0.47, "mean_absolute_difference_as_percent_of_the_mean_size": 7.7, "mean_absolute_difference_in_changes_between_members_as_percent_of_their_mean_size": 90.9}, "HSE06 against r²SCAN": {"on_each_member's_sign": {"agree": 2, "disagree": 0}, "on_each_pair's_order": {"agree": 1, "disagree": 0}, "mean_difference": -0.02, "mean_absolute_difference_as_percent_of_the_mean_size": 1.5, "mean_absolute_difference_in_changes_between_members_as_percent_of_their_mean_size": 32.7}}}]}